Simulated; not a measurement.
{"formula": "LaRuGa", "space_group": "C2/m", "property": "electric field gradients and quadrupole couplings", "method": {"name": "r²SCAN", "program": "dft", "known_error": "In our tests on 74 crystals, 83 quadrupole couplings of various elements lay typically 10% from the measured ones, and within 25% four times in five, though small ones can be far off."}, "notes": ["The gradients are for atoms at rest. Vzz is the tensor's principal value of largest size. A coupling is the size of eQVzz/h, for the isotope's tabulated quadrupole moment Q (Stone, IAEA, INDC(NDS)-0833, 2021)."], "caution": "Some of these results are doubtful; see the notes after them.", "structure": {"cell": {"a": 11.237, "b": 4.671, "c": 5.131, "beta": 104.33}, "sites": [["La", "4i", 0.1248, 0, 0.334], ["Ru", "4i", 0.1839, 0, 0.8404], ["Ga", "4i", 0.4035, 0, 0.1382]], "relaxed_in": "r²SCAN", "starting_structure": "a calculated one from the Open Quantum Materials Database"}, "values": {"sites": {"La": {"Vzz_1e21_V_per_m2": 21.5, "asymmetry": 0.06, "isotope": "139La", "quadrupole_coupling_size_MHz": 107, "highest_NQR_line_MHz": 22.9}, "Ru": {"Vzz_1e21_V_per_m2": 17.7, "asymmetry": 0.56, "isotope": "101Ru", "quadrupole_coupling_size_MHz": 197, "highest_NQR_line_MHz": 56.0}, "Ga": {"Vzz_1e21_V_per_m2": 10.8, "asymmetry": 0.76, "Vzz_axis": "along c", "isotope": "69Ga", "quadrupole_coupling_size_MHz": 44.7, "highest_NQR_line_MHz": 24.4}}}, "ground_state": {"method": "r²SCAN", "program": "dft", "energy_above_hull_meV_per_atom": 58, "magnetic_order": "none"}, "notes_on_the_results": {"notes": ["By Löwdin's projections, Ga's p orbital along the axis of Vzz holds 0.61 electrons, and the two across it 0.77 each on average. These counts move charge from anions to cations, so they compare only between sites with like neighbours, and to about 0.03 electron. In our tests an imbalance of under 0.2 electron followed the gradient poorly.", "At La and Ru, a coarser mesh of k-points may change the gradient by up to a quarter, or by 0.04 × 10²¹ V/m² where it is small.", "The remaining notes are on the crystal's structure and ground state.", "The crystal lies 58 meV per atom above another structure of this formula, one built by analogy with a form of LaScGa, in space group P4/nmm."]}, "run_times": {"this_property": ["r²SCAN single point with electric field gradients, 2 runs (6 atoms): 19 s (3,120 k-points) and 32 s (1,620 k-points) on 16 vCPUs.", "r²SCAN single point (6 atoms, 750 k-points): 71 s on 4 vCPUs (Intel Xeon).", "Together these used 18 vCPU-minutes."]}}